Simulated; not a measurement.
{"formula": "SrCaSi2", "space_group": "Pmc2_1", "property": "electric field gradients and quadrupole couplings", "method": {"name": "r²SCAN", "program": "dft", "known_error": "In our tests on 74 crystals, 83 quadrupole couplings of various elements lay typically 10% from the measured ones, and within 25% four times in five, though small ones can be far off."}, "notes": ["The gradients are for atoms at rest. Vzz is the tensor's principal value of largest size. A coupling is the size of eQVzz/h, for the isotope's tabulated quadrupole moment Q (Stone, IAEA, INDC(NDS)-0833, 2021). A site's number counts its element's sites in the structure's order."], "caution": "Some of these results are doubtful; see the notes after them.", "values": {"sites": {"Sr": {"Vzz_1e21_V_per_m2": 3.61, "asymmetry": 0.19, "isotope": "87Sr", "quadrupole_coupling_size_MHz": 26.6, "highest_NQR_line_MHz": 4.42}, "Ca": {"Vzz_1e21_V_per_m2": 2.02, "asymmetry": 0.19, "Vzz_axis": "at 58° to its shortest bond (to Si)", "isotope": "43Ca", "quadrupole_coupling_size_MHz": 1.99, "highest_NQR_line_MHz": 0.426}, "Si1": {"Vzz_1e21_V_per_m2": 3.02, "asymmetry": 0.81}, "Si2": {"Vzz_1e21_V_per_m2": -3.64, "asymmetry": 0.59}}}, "structure": {"cell": {"a": 3.974, "b": 5.983, "c": 8.65}, "sites": [["Sr", "2a", 0, 0.1375, 0], ["Ca", "2b", 0.5, 0.3623, 0.362], ["Si", "2a", 0, 0.3697, 0.6445], ["Si", "2b", 0.5, 0.1517, 0.713]], "relaxed_in": "r²SCAN", "starting_structure": "a calculated one from the Alexandria database"}, "ground_state": {"method": "r²SCAN", "program": "dft", "energy_above_hull_meV_per_atom": 25, "magnetic_order": "none"}, "notes_on_the_results": {"notes": ["At Sr, Si1 and Si2, a coarser mesh of k-points may change the gradient by up to a quarter, or by 0.04 × 10²¹ V/m² where it is small.", "Where the asymmetry is near 1, Vzz's sign and axis say little.", "The remaining notes are on the crystal's structure and ground state.", "Another structure of this formula, one from OQMD in space group Amm2, lies 11 meV per atom below the crystal."]}, "run_times": {"this_property": ["r²SCAN single point with electric field gradients, 2 runs (8 atoms): 7 s (936 k-points) and 19 s (1,890 k-points) on 16 vCPUs."]}}